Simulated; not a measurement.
{"step": "CH3CH(CH2)NC(CH3)N* → CH3C(N)NCH(CH2)CH2* + H*", "face": "CoAl(110)", "about": "Part of a network of reactions for the thermal atomic layer deposition of CoAl on itself. The slab was cut from the crystal at rev-vdW-DF2's lattice (a = 2.839 Å), and is 6.2 Å thick, with its lowest 50% of atoms held and Al and Co outermost. It's the face that NiAl and RhAl have lowest in rev-vdW-DF2, and its surface energy is 5% above that of CoAl's own lowest, (210), at the middle of the film's range of chemical potentials. In rev-vdW-DF2's tests of this slab with Cl, CO and an adatom, a finer k-mesh than the energies' moved an energy of adsorption by up to 0.02 eV (0.8%), a wider cell (where the site was the same) by 0.006 eV (0.3%), and more held layers by 0.04 eV (1.9%), where the percentages are of those energies' mean size. The clean slab has no moment in rev-vdW-DF2, but r²SCAN+rVV10 has a magnetic state that is 41 meV an atom lower, which isn't used.", "method": "Plane-wave PAW DFT in our DFT code. rev-vdW-DF2 made the structures and vibrations, from starts that learned potentials proposed, and r²SCAN+rVV10, optB88-vdW and RPBE are single points on those structures. optB88-vdW is close kin to rev-vdW-DF2, so their agreement shows little, and RPBE has no dispersion, so it binds large fragments too weakly. A star marks what is adsorbed. Each fragment is alone in its cell on a clean face, where a film that grows is crowded and rough. Energies are electronic, with no zero-point energy unless they say so. The slab is Al32Co32, with its lowest 32 atoms held, in a cell of 0.91 nm² by 22.5 Å, with a dipole correction. Its k-mesh is 2×2 shifted for structures and 3×3 shifted for energies, which are extrapolated from a Gaussian smearing of 0.2 eV. Each energy had a search for lower electronic states. rev-vdW-DF2's also tested for a magnet, and the other methods have spin only where it found one. Wavenumbers are with the slab held still, so by the reduced mass the stretch of a bond to one of its atoms is too low, by up to about half where that atom is much the lighter. Reactants and products are each at their lowest found, and apart, from runs that aren't among those timed here. Atoms count as bonded within 1.22 times the sum of their covalent radii plus 0.1 Å, and hollows of different stacking aren't told apart.", "search": "The learned potential PET-MAD began 18 scans and 40 guesses with the bonds half made, and refined the lowest, which it also tried at 24 other places. Another learned potential climbed from 32 copies of the lowest tops. DFT tried 2 of the lowest paths, and a lower one may exist. Moves between sites and conformers are taken to be faster than the step. One calculator jumped between all these structures, which is the likely cause of any warning on its trajectory's energy.", "known_errors": ["Against 15 barriers of small molecules on Ru, Rh, Ir and NiAl, derived from measurements (three are those of functionals that match molecular beams, one of them RPBE), the mean absolute error was 0.41 eV (46% of the mean size) in rev-vdW-DF2, 0.50 (55%) in r²SCAN+rVV10, 0.35 (39%) in optB88-vdW and 0.16 (18%) in RPBE. On average rev-vdW-DF2 put the 7 from the gas 0.56 eV (77%) too low, the 5 splittings on the surface 0.29 eV (31%) too low and the 3 recombinations 0.28 eV (22%) too high. In rev-vdW-DF2, 29 differences between them of over 0.2 eV (0.87 on average) were 58% off, and 86% had the right sign. So rev-vdW-DF2 missed our pass mark (0.2 eV and 25%, with differences under 50% off and 85% right in sign). RPBE met it. Trends between faces are barely tested. No measured case had a halogen, a precursor or a large ligand, or was on Mo or a silicide.", "A random 162 steps were searched again on PET-MAD alone, about three times as hard and from another seed. In rev-vdW-DF2 its top was over 0.1 eV lower (about 14% of a typical barrier) in 24, and that much higher in 11. Only 10 of the lower ones were converged saddles that lead to the products, and those were at most 0.5 eV lower.", "As a test of the program alone, VASP made r²SCAN+rVV10 single points on the same structures for 1099 steps of smaller fragments without spin. Its barriers differed from our DFT code's by a mean 0.004 eV (0.6% of their mean size), and by at most 0.03."], "outcome": "The top is a saddle that was converged on DFT's forces, with a negative curvature along its mode. DFT relaxations from its two sides gave the structures before and after it. Those could stop at 0.05 eV/Å, so either may be a shelf and no true minimum.", "top_above_the_reactants_eV": {"rev-vdW-DF2": 1.05, "r²SCAN+rVV10": 1.0, "optB88-vdW": 1.17, "RPBE": 1.31, "range": "0.31 eV, 27% of their mean size (0.17 eV without RPBE)"}, "reaction_energy_eV": {"rev-vdW-DF2": 0.0, "r²SCAN+rVV10": -0.13, "optB88-vdW": 0.12, "RPBE": 0.28, "range": "0.41 eV, 309% of their mean size (0.25 eV without RPBE)", "signs": "differ"}, "rates": {"about": "By transition-state theory, at kT/h over the highest in free energy of the top and the two sides, with no tunnelling, diffusion or count of equivalent paths. Where two fragments meet, a constant is per site, and is to be multiplied by both coverages. The adsorbate's atoms vibrate harmonically on a rigid slab, with imaginary modes and those under 50 cm⁻¹ raised to that, which understates the entropy of what is loosely bound.", "°C": [200, 300, 400], "forward": {"rev-vdW-DF2_zero_point_change_to_the_top_eV": -0.18, "rev-vdW-DF2_prefactor_over_the_top_at_300_°C_per_s": "5.3e+12", "log10_rate_constant_per_s": {"rev-vdW-DF2": [3.4, 5.1, 6.3], "r²SCAN+rVV10": [4.0, 5.6, 6.7], "optB88-vdW": [2.2, 4.1, 5.4], "RPBE": [0.6, 2.8, 4.3], "range": [3.4, 2.8, 2.4], "range_without_RPBE": [1.8, 1.5, 1.3]}}, "backward": {"rev-vdW-DF2_zero_point_change_to_the_top_eV": 0.01, "rev-vdW-DF2_prefactor_over_the_top_at_300_°C_per_s": "9.4e+12", "log10_rate_constant_per_s": {"rev-vdW-DF2": [1.6, 3.6, 5.1], "r²SCAN+rVV10": [0.9, 3.0, 4.5], "optB88-vdW": [1.7, 3.7, 5.1], "RPBE": [1.8, 3.8, 5.2], "range": [0.9, 0.8, 0.7], "range_without_RPBE": [0.8, 0.7, 0.6]}}}, "in_rev-vdW-DF2": {"apart": {"CH3CH(CH2)NC(CH3)N*": "C to 1 Al and 1 Co; H to 1 Co; N to 1 Al and 1 Co; C to 1 Co; N to 1 Al and 2 Co", "CH3C(N)NCH(CH2)CH2*": "C to 1 Al and 1 Co; C to 1 Al; C to 1 Al and 2 Co; N to 1 Al and 1 Co; C to 1 Co; N to 1 Al and 2 Co", "H*": "H to 2 Co"}, "along_the_path": {"before": {"eV_against_the_top_on_the_structures_mesh": -0.78, "parting_C6–H8_Å": 1.11, "bonded": "C to 1 Al and 1 Co; H to 1 Co; N to 1 Al and 1 Co; C to 1 Co; N to 1 Al and 2 Co"}, "top": {"eV_against_the_top_on_the_structures_mesh": 0.0, "parting_C6–H8_Å": 1.52, "bonded": "C to 1 Al and 2 Co; C to 1 Al; C to 1 Co (×2); H to 1 Co; N to 1 Al and 1 Co; N to 1 Al and 2 Co"}, "after": {"eV_against_the_top_on_the_structures_mesh": -0.91, "parting_C6–H8_Å": 2.6, "bonded": "C to 1 Al and 2 Co; C to 1 Al; C to 1 Al and 1 Co; H to 1 Al and 2 Co; N to 1 Al and 1 Co; C to 1 Co; N to 1 Al and 2 Co"}}, "at_the_top": {"bonds_to_the_slab_Å": {"C1–Al(s)": [2.12], "C1–Co(s)": [2.19, 2.35], "C4–Al(s)": [2.48], "C6–Co(s)": [2.25], "H8–Co(s)": [1.5], "N10–Co(s)": [2.05], "N10–Al(s)": [2.09], "C11–Co(s)": [2.05], "N16–Co(s)": [1.89, 2.07], "N16–Al(s)": [1.89]}, "own_bonds_Å": {"C1–C4": 1.56, "C4–C6": 1.56, "C4–N10": 1.5, "N10–C11": 1.39, "C11–C12": 1.51, "C11–N16": 1.36}, "bader_charge_e": -2.26, "bader_charges_e": {"C1": -0.61, "C4": 0.28, "C6": -0.18, "N10": -1.24, "C11": 0.77, "C12": 0.02, "N16": -1.4}, "work_function_eV": {"clean": 5.0, "with_it": 3.66}, "d_band_centre_of_the_bonded_atoms_when_clean_eV": -0.72, "largest_move_of_a_slab_atom_Å": 0.31, "wavenumbers_cm-1": "872i 97 138 169 200 274 289 293 312 353 357 384 421 438 495 508 583 611 688 722 789 848 924 972 983 1000 1047 1083 1099 1188 1218 1232 1264 1290 1325 1351 1400 1427 1434 1989 2663 2833 2854 2940 2943 2972 3007 3034", "structure_Å": "C1 0.00 0.00 1.46; H2 -0.12 -1.01 1.91; H3 1.04 0.33 1.75; C4 -1.01 0.99 2.12; H5 -0.76 1.06 3.20; C6 -2.48 0.47 2.02; H7 -2.48 -0.62 2.18; H8 -3.63 1.17 1.32; H9 -3.05 0.87 2.88; N10 -0.77 2.34 1.53; C11 -1.63 3.38 1.84; C12 -2.51 3.41 3.07; H13 -3.56 3.15 2.84; H14 -2.51 4.43 3.46; H15 -2.14 2.73 3.85; N16 -1.48 4.51 1.10; Al(s) -1.04 0.51 -0.31; Co(s) 1.42 0.42 -0.15; Co(s) -0.16 -1.70 -0.16; Co(s) -3.40 0.56 -0.03; Al(s) 0.69 2.76 0.09; Co(s) -1.83 2.88 -0.13; Al(s) -2.84 5.31 0.06; Co(s) -0.18 5.05 -0.15"}}, "run_times": ["a search for a fragment's poses with the learned potential PET-MAD (80 atoms): 864 s on 16 vCPUs (Intel Xeon).", "a search for a step's saddles with the learned potential PET-MAD (80 atoms): 479 s on 16 vCPUs (Intel Xeon).", "rev-vdW-DF2 search for a saddle and its ends in our DFT code, with the learned potential PET-MAD choosing the steps (80 atoms): 329 s on 16 vCPUs (AMD EPYC).", "rev-vdW-DF2 relaxation of a slab in our DFT code (64 atoms): 17 s on 16 vCPUs (AMD EPYC).", "rev-vdW-DF2 single point on a slab in our DFT code, with a search for lower electronic states, 3 runs (64 to 80 atoms): 11 to 549 s each on 16 vCPUs (AMD EPYC, Intel Xeon).", "r²SCAN+rVV10 single point on a slab in our DFT code, with a search for lower electronic states, 2 runs (64 to 80 atoms): 62 to 136 s each on 16 vCPUs (AMD EPYC, Intel Xeon).", "optB88-vdW single point on a slab in our DFT code, with a search for lower electronic states, 2 runs (64 to 80 atoms): 23 to 44 s each on 16 vCPUs (AMD EPYC, Intel Xeon).", "RPBE single point on a slab in our DFT code, with a search for lower electronic states, 2 runs (64 to 80 atoms): 15 to 46 s each on 16 vCPUs (AMD EPYC, Intel Xeon).", "searches for saddles and their ends with a learned potential, and not DFT (80 atoms): 20 s on one shared H100.", "rev-vdW-DF2 force constants of an adsorbate by finite differences in our DFT code, 3 runs (80 atoms): 240 to 540 s each on 16 vCPUs (AMD EPYC, Intel Xeon)."]}